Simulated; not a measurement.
{"property": "formation energy and charge levels of a defect in a 2D semiconductor or insulator", "host": "monolayer WS₂ (2H)", "formula": "WS2", "defect": "S on a site of W", "symbol": "S_W", "series": ["Atoms on a site of W, in monolayer WS₂, with what is put in changing", "Monolayers with S on the site of a cation, with the host changing", "S_W in monolayer WS₂, with the biaxial strain changing"], "method": "Plane-wave PAW DFT in our DFT code, on a free-standing monolayer that repeats only in its plane, with no symmetry and no vibrations. r²SCAN+rVV10 made 73 rough relaxations in a cell of 48 sites at one k-point, from different sites, remade bonds, random moves and net spins, and from the lowest neutral shapes among 120 relaxations in the learned potential PET-MAD and in another. r²SCAN+rVV10 relaxed the lowest few at each charge in the main cell of 108 sites at Γ, and HSE06, which has no dispersion here, relaxed the lowest few of those, and each charge's shape at the next. r²SCAN+rVV10 also tried HSE06's lowest. rev-vdW-DF2 relaxed only r²SCAN+rVV10's lowest, or failing that HSE06's. Each of these three functionals has its own lattice, which is held. Forces were brought under 0.025 eV/Å. The charges from −2 to +2 were tried. The screened hybrid is a single point on HSE06's structure. It is r²SCAN with a share of exact exchange that follows the sheet's calculated screening, from 7% at short range to 100% at long range. Spin–orbit coupling is only in the values that name it, which are single points with any moment along the normal. Each listed charge's lowest state in the main cell was tested by our DFT code's search for lower electronic states. A charged cell is corrected to a lone defect by our own form of the dielectric-slab correction (after Komsa and others, Phys. Rev. X 4, 031044), with r²SCAN+rVV10's static polarisabilities and the far atoms' potentials. The large cell has 243 sites.", "lab_check_and_known_error": "This kind missed its lab check for levels, sites and ionisation energies, and passed it for the type of doping. The levels were measured by tunnelling in Mo and W dichalcogenides on substrates, while these sheets are free, and are themselves uncertain by 0.1 to 0.35 eV. With spin–orbit shifts added, HSE06's one-electron levels missed 21 measured depths by 0.30 eV on average (14% of the gap, against a mark of 10%), mostly by being shallower, and ordered 87% of clearly different pairs rightly. Its charge transition levels missed 12 by 0.29 eV (15%), the screened hybrid's by 0.27 (14%), and both ordered only 55% rightly. HSE06 had the measured type of doping in 24 of 26 cases, and the site, shape or spin in 10 of 14, some of them measured on thicker crystals, and two hosts' ionisation energies missed by 3% on average. Before doubtful measurements were set aside those were 25 of 29, 10 of 15 and, for three hosts, 6%. No formation energy was checked against a measurement. In r²SCAN+rVV10, and mostly in Mo and W dichalcogenides, a cell about twice as large moved formation energies and levels by 0.02 eV on average (under 1% of the mean energy or gap), though a shallow carrier's can move by 0.2. In that functional VASP repeated 49 formation energies to 0.02 eV on average (0.7% of their mean size), and 99 levels to under 0.01 eV (0.3% of the gap). In 59 cases from across this kind, a search with three times the starts found an HSE06 state that was over 0.1 eV lower (4% of a typical gap) at 10 of 195 charges, by up to 0.85 eV, though at none in a Mo or W dichalcogenide.", "definitions": "A defect counts as named while its guests stay near their sites and no other atom leaves its own by most of a bond. Other defects of the same atoms, such as swaps, weren't searched in full. Charge transition levels are thermodynamic, between the lowest shapes and spins found at each charge, and include the weakly screened energy of charging a sheet in vacuum. Of the band gaps, only the screened hybrid's and G₀W₀'s have that energy too, so a level just beyond another method's edge (a negative depth) can be inside a free sheet's gap. The screened hybrid's depths can be a few tenths of an eV too large, as its gap is mostly wider than G₀W₀'s and lacks spin–orbit coupling. A substrate or a dielectric would narrow the gap, and make donors and acceptors shallower. A carrier spreads over the cell if its mean weight on the outer half of the atoms is over 60% of that on all. A charge that is only such a carrier isn't counted, and a method that doesn't hold a charge has no value for its levels. A defect that is positive at mid-gap acts as a donor, and one that is negative as an acceptor, while a neutral one may still be a deep trap. There two charges are given where a level lies within 0.1 eV, and a neutral defect's spread carrier counts as given up. The screening length is 2π times the in-plane polarisability. One-electron levels are Kohn–Sham eigenvalues above that method's valence band, aligned by the far atoms with no charge correction. They're among the ten bands on either side of the last filled one, less those that spread over the cell. Without spin or spin–orbit coupling each holds two electrons. HSE06's solid reservoirs have r²SCAN+rVV10's cells, which are scaled to its own minimum unless they hold layers, chains or molecules. In a limit that is rich in one of the host's elements, the monolayer sets the other's, and no further compound is considered. A method in which the monolayer is unstable against its elements has no such limits. Heights count from the bent sheet, and nearest atoms are in Å from the defect's middle, with z along the normal. Moments are Hirshfeld's. A small v is a vacancy.", "notes": ["S_W(-2) fits the model of its charge poorly, so its correction is less sure.", "In HSE06 the level to the charge +2 lies well inside the valence band, and isn't listed."], "host_values": {"lattice_constants_Å": {"HSE06": [3.159], "r²SCAN+rVV10": [3.17], "rev-vdW-DF2": [3.173]}, "bonds_in_HSE06_Å": {"W–S": [2.4]}, "band_gap_eV": {"HSE06": 2.36, "screened hybrid": 2.93, "r²SCAN+rVV10": 1.97, "rev-vdW-DF2": 1.86, "r²SCAN+rVV10 with spin–orbit coupling": 1.71, "G₀W₀ from r²SCAN, on HSE06's structure": 2.7}, "valence_band_from_the_vacuum_eV": {"HSE06": -6.11, "screened hybrid": -6.43, "r²SCAN+rVV10": -5.95, "rev-vdW-DF2": -5.93, "r²SCAN+rVV10 with spin–orbit coupling": -5.72}, "static_screening_length_in_r²SCAN+rVV10_Å": 37.7, "formation_energy_eV_per_formula_unit": {"HSE06": -2.74, "r²SCAN+rVV10": -2.55, "rev-vdW-DF2": -2.49}}, "formation_energy_when_neutral_eV": {"from α-S and bcc W": {"HSE06": 6.94, "r²SCAN+rVV10": 6.32, "rev-vdW-DF2": 5.91, "r²SCAN+rVV10 in the large cell": 6.33}, "W-rich": {"HSE06": 8.31, "r²SCAN+rVV10": 7.59, "rev-vdW-DF2": 7.16}, "S-rich": {"HSE06": 4.19, "r²SCAN+rVV10": 3.77, "rev-vdW-DF2": 3.42}}, "charge_with_the_Fermi_level_at_mid_gap": {"HSE06": "0", "screened hybrid": "0", "r²SCAN+rVV10": "0", "rev-vdW-DF2": "0"}, "charges_stable_within_the_gap": {"HSE06": [1, 0, -1], "screened hybrid": [1, 0, -1]}, "charge_transition_levels": [{"transition": "(+1/0)", "from_the_vacuum_eV": {"HSE06": -5.88, "screened hybrid": -5.9, "r²SCAN+rVV10": -5.9, "rev-vdW-DF2": -5.99, "r²SCAN+rVV10 with spin–orbit coupling": -5.86, "r²SCAN+rVV10 in the large cell": -5.92}, "above_the_valence_band_eV": {"HSE06": 0.23, "screened hybrid": 0.53, "r²SCAN+rVV10": 0.05, "rev-vdW-DF2": -0.06, "r²SCAN+rVV10 with spin–orbit coupling": -0.14, "r²SCAN+rVV10 in the large cell": 0.03}, "below_the_conduction_band_eV": {"HSE06": 2.13, "screened hybrid": 2.4, "r²SCAN+rVV10": 1.92, "rev-vdW-DF2": 1.92, "r²SCAN+rVV10 with spin–orbit coupling": 1.85, "r²SCAN+rVV10 in the large cell": 1.94}}, {"transition": "(0/-1)", "from_the_vacuum_eV": {"HSE06": -4.49, "screened hybrid": -4.51, "r²SCAN+rVV10": -4.48, "rev-vdW-DF2": -4.52, "r²SCAN+rVV10 with spin–orbit coupling": -4.48, "r²SCAN+rVV10 in the large cell": -4.47}, "above_the_valence_band_eV": {"HSE06": 1.62, "screened hybrid": 1.92, "r²SCAN+rVV10": 1.47, "rev-vdW-DF2": 1.41, "r²SCAN+rVV10 with spin–orbit coupling": 1.25, "r²SCAN+rVV10 in the large cell": 1.48}, "below_the_conduction_band_eV": {"HSE06": 0.74, "screened hybrid": 1.01, "r²SCAN+rVV10": 0.5, "rev-vdW-DF2": 0.46, "r²SCAN+rVV10 with spin–orbit coupling": 0.46, "r²SCAN+rVV10 in the large cell": 0.49}}, {"transition": "(-1/-2)", "from_the_vacuum_eV": {"HSE06": -3.3, "screened hybrid": -3.32, "r²SCAN+rVV10": -3.34, "rev-vdW-DF2": -3.44, "r²SCAN+rVV10 with spin–orbit coupling": -3.34, "r²SCAN+rVV10 in the large cell": -3.35}, "above_the_valence_band_eV": {"HSE06": 2.81, "screened hybrid": 3.11, "r²SCAN+rVV10": 2.61, "rev-vdW-DF2": 2.49, "r²SCAN+rVV10 with spin–orbit coupling": 2.38, "r²SCAN+rVV10 in the large cell": 2.6}, "below_the_conduction_band_eV": {"HSE06": -0.45, "screened hybrid": -0.18, "r²SCAN+rVV10": -0.64, "rev-vdW-DF2": -0.63, "r²SCAN+rVV10 with spin–orbit coupling": -0.67, "r²SCAN+rVV10 in the large cell": -0.63}}], "agreement_of_the_methods": "HSE06, r²SCAN+rVV10 and rev-vdW-DF2 agree on the sign of the formation energy from the elements, and span 1.03 eV, or 15% of the largest. HSE06, screened hybrid, r²SCAN+rVV10 and rev-vdW-DF2 agree on its charge at mid-gap. From the vacuum, the 4 functionals' (+1/0) levels span 0.11 eV, or 5% of HSE06's gap. From the vacuum, the 4 functionals' (0/-1) levels span 0.04 eV, or 2% of HSE06's gap. From the vacuum, the 4 functionals' (-1/-2) levels span 0.14 eV, or 6% of HSE06's gap.", "states": [{"charge": 1, "method": "HSE06", "net_spin_μB": 1, "structure": "One S lies 0.76 Å sideways from a site of W, with 4 S at 2.29 Å and 2 W at 2.61 Å. From it, that site's other neighbours are 2 S at 3.12 Å.", "largest_moments_μB": ["W 0.20", "W 0.20", "W 0.18", "W 0.18"], "Bader_charges_e": ["S +0.09"], "one_electron_levels_in_the_gap_eV": {"HSE06": ["0.17: up, filled, 68% on W, 32% on S", "1.12: up, empty, 54% on S, 46% on W", "2.02: up, empty, 66% on W, 34% on S", "2.31: up, empty, 62% on W, 38% on S", "0.79: down, empty, 66% on W, 34% on S", "1.48: down, empty, 51% on W, 49% on S", "2.19: down, empty, 65% on W, 35% on S", "2.31: down, empty, 63% on W, 37% on S"], "r²SCAN+rVV10 with spin–orbit coupling": ["0.27: empty", "0.63: empty", "0.84: empty", "1.42: empty", "1.51: empty", "1.65 (×2): empty"]}, "charge_correction_eV": 0.77, "nearest_atoms": ["S 0.00 0.00 0.00", "S 0.99 -1.35 1.55", "S 0.99 -1.35 -1.55", "S -0.68 1.54 1.55", "S -0.68 1.55 -1.55", "S -2.35 -1.35 1.54", "S -2.35 -1.35 -1.55", "W 2.58 -0.38 0.00", "W 0.96 2.43 0.00", "W -3.87 -0.45 0.00", "W -2.33 -3.13 0.00", "W -2.25 2.45 0.00", "W 0.99 -3.17 0.00", "S 2.53 1.46 1.57", "S 2.53 1.46 -1.57"]}, {"charge": 0, "method": "HSE06", "net_spin_μB": 0, "structure": "One S lies 0.79 Å sideways from a site of W, with 4 S at 2.29 Å and 2 W at 2.59 Å. From it, that site's other neighbours are 2 S at 3.10 Å.", "Bader_charges_e": ["S +0.08"], "one_electron_levels_in_the_gap_eV": {"HSE06": ["0.41: filled, 67% on W, 33% on S", "1.42: empty, 51% on S, 49% on W", "2.18: empty, 63% on W, 37% on S"], "r²SCAN+rVV10 with spin–orbit coupling": ["0.18 (×2): filled", "0.88 (×2): empty", "1.52 (×2): empty"]}, "nearest_atoms": ["S 0.00 0.00 0.00", "S 0.97 -1.38 1.54", "S 0.97 -1.38 -1.54", "S -0.71 1.53 1.54", "S -0.71 1.53 -1.54", "S -2.34 -1.35 1.52", "S -2.34 -1.35 -1.52", "W 2.55 -0.42 0.00", "W 0.91 2.42 0.00", "W -3.88 -0.44 0.00", "W -2.32 -3.13 0.00", "W -2.29 2.41 0.00", "W 0.94 -3.19 0.00", "S 2.49 1.44 1.56", "S 2.49 1.44 -1.56"], "next_states_found": [{"higher_by_eV": {"HSE06": 0.34}, "net_spin_μB": 2, "structure": "One S lies 0.73 Å sideways from a site of W, with 4 S at 2.29 Å and 2 W at 2.61 Å. From it, that site's other neighbours are 2 S at 3.12 Å."}]}, {"charge": -1, "method": "HSE06", "net_spin_μB": 1, "structure": "One S lies 0.76 Å sideways from a site of W, with 4 S at 2.29 Å and 2 W at 2.59 Å. From it, that site's other neighbours are 2 S at 3.08 Å.", "largest_moments_μB": ["W 0.30", "W 0.29", "S 0.10", "S 0.10"], "Bader_charges_e": ["S +0.11"], "one_electron_levels_in_the_gap_eV": {"HSE06": ["0.05 (×2): up, filled, 70% on S, 30% on W", "0.40: up, filled, 67% on W, 33% on S", "1.06: up, filled, 52% on S, 48% on W", "0.11: down, filled, 54% on S, 46% on W", "0.30: down, filled, 93% on S, 7% on W", "0.71: down, filled, 66% on W, 34% on S", "1.83: down, empty, 50% on S, 50% on W"], "r²SCAN+rVV10 with spin–orbit coupling": ["0.17: filled", "0.25: filled", "0.45: filled", "0.86: filled", "1.25: empty", "1.64 (×2): empty"]}, "charge_correction_eV": 0.78, "nearest_atoms": ["S 0.00 0.00 0.00", "S 0.98 -1.35 1.56", "S 0.98 -1.35 -1.56", "S -0.68 1.52 1.56", "S -0.68 1.53 -1.56", "S -2.31 -1.33 1.55", "S -2.31 -1.33 -1.55", "W 2.56 -0.41 0.00", "W 0.92 2.43 0.00", "W -3.84 -0.42 0.00", "W -2.28 -3.12 0.00", "W -2.27 2.42 0.00", "W 0.95 -3.18 0.00", "S 2.51 1.45 1.56", "S 2.51 1.45 -1.56"]}, {"charge": -2, "method": "HSE06", "net_spin_μB": 0, "structure": "One S lies 0.73 Å sideways from a site of W, with 4 S at 2.28 (×3) and 2.29 Å and 2 W at 2.60 Å. From it, that site's other neighbours are 2 S at 3.06 Å.", "Bader_charges_e": ["S +0.14"], "one_electron_levels_in_the_gap_eV": {"HSE06": ["0.26: filled, 59% on S, 41% on W", "0.43: filled, 93% on S, 7% on W", "0.71: filled, 66% on W, 34% on S", "1.47: filled, 51% on S, 49% on W"], "r²SCAN+rVV10 with spin–orbit coupling": ["0.04 (×2): filled", "0.33 (×2): filled", "0.52 (×2): filled", "1.21 (×2): filled"]}, "charge_correction_eV": 3.17, "nearest_atoms": ["S 0.00 0.00 0.00", "S 0.98 -1.33 1.57", "S -0.66 1.52 1.57", "S 0.99 -1.33 -1.57", "S -0.66 1.52 -1.57", "S -2.27 -1.31 1.58", "S -2.27 -1.31 -1.58", "W 2.57 -0.40 0.00", "W 0.93 2.43 0.00", "W -3.80 -0.37 0.00", "W -2.23 -3.10 0.00", "W -2.25 2.43 0.00", "W 0.98 -3.17 0.00", "S 2.52 1.46 1.55", "S 2.52 1.46 -1.56"], "next_states_found": [{"higher_by_eV": {"HSE06": 0.19}, "net_spin_μB": 0, "structure": "One S lies 0.88 Å sideways from a site of W, with 2 S at 2.21 and 2.24 Å and 2 W at 2.45 Å. From it, that site's other neighbours are 4 S at 2.88 (×2) and 2.90 (×2) Å."}, {"higher_by_eV": {"HSE06": 0.44}, "net_spin_μB": 2, "structure": "One S lies 0.92 Å sideways from a site of W, with 4 S at 2.34 Å and 2 W at 2.50 Å. From it, that site's other neighbours are 2 S at 3.21 Å."}]}], "lowest_neutral_shapes_of_the_search": [{"method": "r²SCAN+rVV10, roughly, in the small cell", "above_the_lowest_eV": 0.0, "net_spin_μB": 0, "structure": "One S lies 0.77 Å sideways from a site of W, with 4 S at 2.30 Å and 2 W at 2.60 Å. From it, that site's other neighbours are 2 S at 3.09 Å."}, {"method": "r²SCAN+rVV10, roughly, in the small cell", "above_the_lowest_eV": 0.89, "net_spin_μB": 0, "structure": "One S lies 0.78 Å sideways from a site of W, with 2 S at 2.17 Å and 2 W at 2.52 and 2.56 Å. From it, that site's other neighbours are 4 S at 2.86 (×2) and 2.90 (×2) Å."}], "run_times": ["r²SCAN+rVV10 single point in our DFT code (48 atoms): 13 s on 4 vCPUs (AMD EPYC).", "r²SCAN+rVV10 rough relaxations of the search, up to eight in turn, in our DFT code, 16 runs (48 atoms): 21 to 459 s each on 4 vCPUs (AMD EPYC).", "relaxations with a learned potential, and not DFT (48 atoms): 10 s on one shared H100.", "relaxations with the learned potential PET-MAD, and not DFT (48 atoms): 120 s on 16 vCPUs (AMD EPYC).", "r²SCAN+rVV10 single point in our DFT code, 7 runs (108 atoms): 19 to 50 s each on 16 vCPUs (AMD EPYC).", "r²SCAN+rVV10 relaxation in our DFT code, 9 runs (108 atoms): 34 to 76 s each on 16 vCPUs (AMD EPYC).", "HSE06 single point in our DFT code (108 atoms): 15 s on one H200.", "HSE06 relaxation in our DFT code, 8 runs (108 atoms): 68 to 243 s each on 16 vCPUs (AMD EPYC).", "HSE06 search for a lower electronic state in our DFT code, 5 runs (108 atoms): 593 to 971 s each on 16 vCPUs (AMD EPYC).", "r²SCAN+rVV10 search for a lower electronic state in our DFT code, 5 runs (108 atoms): 118 to 179 s each on 16 vCPUs (AMD EPYC).", "screened hybrid single point in our DFT code (108 atoms): 20 s on one H200.", "screened hybrid single point with a search for a lower electronic state in our DFT code, 5 runs (108 atoms): 756 to 2,056 s each on 16 vCPUs (AMD EPYC).", "rev-vdW-DF2 single point in our DFT code (108 atoms): 19 s on 16 vCPUs (AMD EPYC).", "rev-vdW-DF2 relaxation with a search for a lower electronic state in our DFT code, 5 runs (108 atoms): 30 to 110 s each on 16 vCPUs (AMD EPYC).", "r²SCAN+rVV10 spin–orbit single point in our DFT code (108 atoms): 9 s on one H200.", "r²SCAN+rVV10 spin–orbit single point with a search for a lower electronic state in our DFT code, 5 runs (108 atoms): 97 to 276 s each on 32 vCPUs (AMD EPYC).", "r²SCAN+rVV10 single point in our DFT code (243 atoms): 12 s on one H100.", "r²SCAN+rVV10 relaxation in our DFT code, 5 runs (243 atoms): 72 to 145 s each on 32 vCPUs (AMD EPYC)."]}